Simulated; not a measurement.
{"formula": "Ba3Co4Si16", "space_group": "I4/mmm", "property": "orbital make-up of the electronic states", "method": {"name": "r²SCAN, with Löwdin's projections of the states", "program": "our DFT code", "known_error": "In our tests on 61 crystals, our DFT code and VASP agreed within 0.05 eV on a centre and 1 point on a share nine times in ten, but another choice of orbitals often changes a share by 10 to 60% of itself, and typically moves a centre by 0.1 eV, or by 0.3 for an early metal's d and 0.7 for a metal's p."}, "notes": ["Our DFT code projects the states on free atoms' orbitals, made orthogonal by Löwdin's method, and our own script averages over energy, so counts and shares are approximate.", "A shell's centre is the mean energy of the middle 80% of its filled states, over all its element's atoms, and its marks are the means around their 10% and 90% points. Its count includes its share of the bonds, so a formally empty shell has one too.", "Energies are from the Fermi level, and states are counted down to −12 eV, or −17 for Ba 5p and Si 3p. A shell may have gaps between its marks, so its centre is a mean and needn't be a level. Weight in a distant band can pull a mark far out, and the centre too.", "Densities of states are of both spins, and are converged to about 5%, except beside narrow peaks and in dips. Those at the Fermi level are averaged over about 0.1 eV, so beside a steep edge they take in its tail.", "The rest of the states lies in shells that aren't named, such as most elements' outer s, or in no orbital, as between the atoms. Most metals' empty p shells aren't projected on, so their neighbours' counts and shares take in part of that weight.", "The empty d shell of Ba is projected on for the shares, and not for the counts.", "The d shell of Ba is wide enough to take in part of the neighbours' states, so its weight at the Fermi level can be too high.", "These states are calculated without spin–orbit coupling, which would split Ba 5p.", "The remaining notes are on the crystal's structure and ground state.", "r²SCAN puts the magnetic metals Cr, Fe and Co too low in energy beside many of their compounds, so one that has been made can seem unstable, most of all where that element is among its competing phases."], "values": {"filled_shells": {"Ba 5p": {"electrons_per_atom": 5.9, "centre_eV": -13.05, "lower_mark_eV": -13.6, "upper_mark_eV": -9.9}, "Co 3d": {"electrons_per_atom": 8.1, "centre_eV": -1.99, "lower_mark_eV": -3.8, "upper_mark_eV": -0.8}, "Si 3p": {"electrons_per_atom": 2.8, "centre_eV": -3.8, "lower_mark_eV": -9.2, "upper_mark_eV": -0.8}}, "states_at_the_fermi_level_per_eV_per_atom": 0.57, "mean_states_per_eV_per_atom_in_ranges_from_the_fermi_level": {"−1.5 to 0 eV": 0.62, "−0.3 to 0 eV": 0.48, "0 to 0.3 eV": 0.47, "0 to 1.5 eV": 0.29}, "shares_at_the_fermi_level_percent": {"Si 3p": 52, "Co 3d": 22, "Ba 5d": 7, "the rest": 18}, "states_at_the_fermi_level_per_eV_per_atom_of_its_element": {"Ba 5d": 0.33, "Co 3d": 0.73, "Si 3p": 0.43}}, "structure": {"cell": {"a": 6.087, "c": 21.351}, "sites": [["Ba", "2a", 0, 0, 0], ["Ba", "4d", 0, 0.5, 0.25], ["Co", "8g", 0, 0.5, 0.0886], ["Si", "4e", 0, 0, 0.1951], ["Si", "4e", 0, 0, 0.3093], ["Si", "8j", 0.2146, 0.5, 0], ["Si", "16m", 0.2454, 0.2454, 0.1253]], "relaxed_in": "r²SCAN", "starting_structure": "a guess, made by putting other elements into a known structure and scaling its cell"}, "ground_state": {"method": "r²SCAN", "program": "our DFT code", "energy_above_hull_meV_per_atom": 215, "magnetic_order": "none"}, "notes_on_the_results": {"notes": ["Within 1.5 eV of the Fermi level the density of states, per eV and atom and averaged over about 0.1 eV, is highest (1.22) at the lower end of that range. Within 1.5 eV of the Fermi level it is lowest (0.17) at +1.00 eV."]}, "run_times": {"this_property": ["Our DFT code, r²SCAN single point with density of states, 2 runs (23 atoms, 6×6×6 k-mesh, 11×11×11 k-mesh for the density of states): 61 to 77 s each on 16 vCPUs (Intel Xeon).", "Of these, the runs added for the analysis of the shells (methods run: r²SCAN) used 16 vCPU-minutes.", "Of these, the runs added for the analysis of the Fermi level (methods run: r²SCAN) used 21 vCPU-minutes.", "A calculation may also rest on runs that weren't added for it."]}}